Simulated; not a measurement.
{"formula": "AgBi2RhO6", "space_group": "R3", "property": "lattice thermal conductivity", "of": {"temperature_K": 300}, "method": {"name": "the phonons' Boltzmann equation with three-phonon, four-phonon and isotope scattering, and wave-like tunnelling between branches, on forces from r²SCAN", "program": "The DFT code, phono3py 4.13 and FourPhonon 1.3, with our own scripts for the force constants", "known_error": "In our test of r²SCAN near 300 K on 7 crystals with such strongly damped phonons, it was typically a factor of 1.4 from the measured value, and mostly too low."}, "notes": ["The crystal is taken as perfectly ordered, and any mixing of its elements on one kind of site, as in a solid solution, would usually lower the conductivity, and greatly if their masses differ widely.", "The conductivity is a mean over directions, for the perfect lattice as it is at 0 K, whether or not that survives to this temperature.", "The strongest bonds set the cubic forces' share, which says little of a loosely held atom.", "The carriers' medians are weighted by the heat that each mode carries, and that of the free path needn't be the product of the other two. These medians follow whichever modes still carry the heat, so more scattering can raise them.", "Branches are counted from the lowest at each wavevector.", "The phonons' mesh has 1,089 wavevectors, and a listed mode's share of the heat is that of all its equivalent wavevectors together. The modes nearest Γ also stand for the longer waves that the mesh misses, so their shares, and those of the lowest frequencies, depend on the mesh.", "Tunnelling between branches is in the conductivity, and is left out of the shares of the heat and of the medians.", "An element's sites are numbered in the order in which the structure lists them.", "Wavevectors q are in the reciprocal axes of the conventional cell.", "The vibrations are calculated without spin–orbit coupling, which can shift them with such heavy atoms.", "The remaining notes are on the crystal's structure and ground state.", "r²SCAN puts Cu's and Ag's filled d levels too high, so such a compound's gap is typically 0.8 to 1.5 eV too narrow, and can close."], "caution": "Some of these results are doubtful; see the notes after them.", "values": {"conductivity_W_per_m_K": 1.2, "conductivity_by_axis_W_per_m_K": {"a": 1.3, "b": 1.3, "c": 1.1}, "isotopically_pure_conductivity_W_per_m_K": 1.2, "conductivity_in_100_nm_grains_W_per_m_K": 1.1, "conductivity_by_axis_within_one_100_nm_grain_W_per_m_K": {"a": 1.1, "b": 1.1, "c": 0.98}, "frequency_below_which_heat_is_carried_in_100_nm_grains_cm-1": {"50%": 52, "90%": 229}, "percent_of_heat_by_the_lowest_three_branches_in_100_nm_grains": 61, "lattice_thermal_diffusivity_mm2_per_s": 0.51, "isochoric_heat_capacity_MJ_per_m3_K": 2.46, "heat_carriers": {"median_free_path_nm": 7.0, "median_speed_km_per_s": 1.8, "median_lifetime_ps": 3.7, "percent_of_heat_capacity_that_carries_half_the_heat": 1.2}, "frequency_below_which_heat_is_carried_cm-1": {"50%": 39, "90%": 176}, "percent_of_heat_by_frequency_cm-1": {"0 to 50": 57, "50 to 100": 24, "100 to 150": 9, "150 to 200": 2, "200 to 250": 1, "250 to 300": 2, "300 to 350": 0, "350 to 400": 1, "over 400": 4}, "percent_of_heat_by_branch": {"1": 19, "2": 36, "3": 12, "4": 6, "5": 5, "6": 2, "7 to 30": 20}, "modes_that_carry_the_most_heat": [{"branch": 2, "at": "q = (1/11, 0, 0)", "equivalent_wavevectors": 6, "frequency_cm-1": 13, "speed_km_per_s": 2.1, "lifetime_ps": 48, "percent_of_heat": 6.1}, {"branch": 1, "at": "q = (1/11, 0, 0)", "equivalent_wavevectors": 6, "frequency_cm-1": 11, "speed_km_per_s": 1.8, "lifetime_ps": 53, "percent_of_heat": 4.9}, {"branch": 2, "at": "q = (0, 1/11, 1/3)", "equivalent_wavevectors": 6, "frequency_cm-1": 19, "speed_km_per_s": 2.0, "lifetime_ps": 28, "percent_of_heat": 3.3}, {"branch": 2, "at": "q = (1/11, 1/11, 0)", "equivalent_wavevectors": 6, "frequency_cm-1": 23, "speed_km_per_s": 2.1, "lifetime_ps": 22, "percent_of_heat": 2.3}, {"branch": 3, "at": "q = (1/11, 0, 0)", "equivalent_wavevectors": 6, "frequency_cm-1": 28, "speed_km_per_s": 4.3, "lifetime_ps": 3.7, "percent_of_heat": 1.9}, {"branch": 2, "at": "q = (1/11, 0, 1/3)", "equivalent_wavevectors": 6, "frequency_cm-1": 19, "speed_km_per_s": 2.0, "lifetime_ps": 16, "percent_of_heat": 1.8}, {"branch": 1, "at": "q = (0, 0, 1/3)", "equivalent_wavevectors": 2, "frequency_cm-1": 13, "speed_km_per_s": 1.9, "lifetime_ps": 37, "percent_of_heat": 1.8}, {"branch": 2, "at": "q = (1/11, 1/11, 1/3)", "equivalent_wavevectors": 6, "frequency_cm-1": 28, "speed_km_per_s": 2.0, "lifetime_ps": 19, "percent_of_heat": 1.7}], "heat_capacity_weighted_anharmonic_linewidth_percent_of_frequency": 5.0, "cubic_forces_at_classical_thermal_displacements_percent_of_harmonic": 17, "four_phonon_percent_of_heat_carrying_phonons_scattering": 14, "tunnelling_percent_of_conductivity": 25}, "structure": {"cell": {"a": 5.596, "c": 15.588}, "sites": [["Ag", "3a", 0, 0, 0], ["Bi", "3a", 0, 0, 0.2132], ["Bi", "3a", 0, 0, 0.7342], ["Rh", "3a", 0, 0, 0.5323], ["O", "9b", 0.0389, 0.3452, 0.1304], ["O", "9b", 0.0615, 0.6874, 0.2769]], "relaxed_in": "r²SCAN", "starting_structure": "a calculated one from the Alexandria database"}, "ground_state": {"method": "r²SCAN", "program": "dft", "energy_above_hull_meV_per_atom": 61, "magnetic_order": "none"}, "notes_on_the_results": {"notes": ["The force constants were fitted to the forces in 142 randomly displaced supercells, without the long-range forces of Born charges, which couldn't be calculated.", "The conductivity would be 17% higher without four-phonon scattering, and unchanged in the relaxation-time approximation.", "Our own correction for the longest sound waves, which phono3py's mesh samples poorly, gives 8% of the conductivity.", "The grains' walls are taken to scatter every phonon. The conductivity in grains includes 0.31 W/(m K) of tunnelling, which was calculated again with the walls' scattering added to the modes' widths. The values by axis within one grain include tunnelling.", "Tunnelling isn't calculated again for the mean values without four-phonon scattering and with one isotope of each element, but is held at 0.31 W/(m K).", "By the fitted force constants, the lowest optical mode at Γ is 53 cm⁻¹, moving the atoms mostly along c, with 72% of its kinetic energy on Ag and 12% on Bi (12% on Bi2); and the lowest mode of the waves that double the cell, at q = (0, 1/2, 1), is 30 cm⁻¹, with 48% of its kinetic energy on Ag, 39% on Bi (33% on Bi1) and 12% on O. Under 40 cm⁻¹ the fit can be off by tens of cm⁻¹, and can hide a weak instability. A mode can be low because its atoms are heavy, so these shares needn't show which atom is held most loosely.", "At 300 K its phonons are strongly damped. Heat then also shifts their frequencies, which is left out, and can change the value by a third or more.", "A separate calculation of its harmonic spectrum, by frozen waves, found no imaginary mode at its own wavevectors."]}, "run_times": {"this_property": ["Drawing of randomly displaced supercells: 2 s on 4 vCPUs (AMD EPYC).", "r²SCAN single point, 146 runs: from 11 s (30 atoms, 36 k-points) to 70 s (50 atoms, 80 k-points) on 16 vCPUs, summing to 61 min.", "phono3py and FourPhonon, phonon Boltzmann transport with three-phonon scattering and randomly sampled four-phonon processes, after a fit of force constants to given forces (10 atoms, 1,089 three-phonon q-points): 3.9 min on 16 vCPUs (Intel Xeon).", "Together these used 17 vCPU-hours."]}}